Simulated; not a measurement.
{"formula": "C19H24N4O2", "space_group": "P1", "property": "spin–orbit splittings at the band edges", "method": {"name": "r²SCAN with spin–orbit coupling", "program": "dft", "known_error": "In our tests on 11 semiconductors with no atom heavier than tellurium, r²SCAN's split-off energies were typically 5% under the measured ones (in Carrier and Wei, arXiv:cond-mat/0403409), while its gaps are usually too narrow, and its spin splittings have had only one test against measurement (Sakano et al., arXiv:1205.3005)."}, "notes": ["The bands, and so the gap, were made self-consistent with spin–orbit coupling, with no atom moved.", "Coordinates of k are in the reciprocal axes of the conventional cell.", "The remaining notes are on the crystal's structure and ground state.", "In a crystal of molecules, the gap in r²SCAN+rVV10 was typically 35 to 45% narrower than by G₀W₀ in our tests."], "caution": "The crystal's structure or ground state is in some doubt; see the notes after the results.", "structure": {"cell": {"a": 4.592, "b": 9.151, "c": 10.539, "alpha": 76.66, "beta": 84.83, "gamma": 77.16}, "sites": [["C", "1a", 0, 0, 0], ["C", "1a", 0.0308, 0.3341, 0.5514], ["C", "1a", 0.0736, 0.2119, 0.4735], ["C", "1a", 0.1433, 0.8367, 0.8465], ["C", "1a", 0.1465, 0.9803, 0.3319], ["C", "1a", 0.1813, 0.0971, 0.9319], ["C", "1a", 0.2545, 0.2175, 0.3593], ["C", "1a", 0.2892, 0.1031, 0.2889], ["C", "1a", 0.3267, 0.9335, 0.7782], ["C", "1a", 0.3459, 0.0637, 0.8208], ["C", "1a", 0.695, 0.3855, 0.063], ["C", "1a", 0.734, 0.4759, 0.8245], ["C", "1a", 0.7067, 0.5872, 0.5896], ["C", "1a", 0.7684, 0.6252, 0.2654], ["C", "1a", 0.7871, 0.7636, 0.0353], ["C", "1a", 0.8068, 0.4803, 0.4933], ["C", "1a", 0.9276, 0.0896, 0.5143], ["C", "1a", 0.964, 0.9745, 0.4449], ["C", "1a", 0.9791, 0.8691, 0.958], ["H", "1a", 0.1468, 0.677, 0.1662], ["H", "1a", 0.1485, 0.5693, 0.367], ["H", "1a", 0.1263, 0.735, 0.8136], ["H", "1a", 0.1797, 0.8893, 0.2787], ["H", "1a", 0.2444, 0.3645, 0.5611], ["H", "1a", 0.1949, 0.1992, 0.9645], ["H", "1a", 0.3534, 0.4347, 0.925], ["H", "1a", 0.3744, 0.3101, 0.3268], ["H", "1a", 0.36, 0.5133, 0.7218], ["H", "1a", 0.4322, 0.108, 0.201], ["H", "1a", 0.4538, 0.907, 0.6915], ["H", "1a", 0.5393, 0.4408, 0.1305], ["H", "1a", 0.4893, 0.1396, 0.7691], ["H", "1a", 0.5418, 0.6862, 0.5417], ["H", "1a", 0.565, 0.829, 0.0562], ["H", "1a", 0.6098, 0.4469, 0.4671], ["H", "1a", 0.7409, 0.2613, 0.1009], ["H", "1a", 0.7577, 0.6823, 0.9784], ["H", "1a", 0.9034, 0.4247, 0.0593], ["H", "1a", 0.787, 0.0836, 0.603], ["H", "1a", 0.8989, 0.6297, 0.6092], ["H", "1a", 0.8477, 0.8807, 0.478], ["H", "1a", 0.8738, 0.0244, 0.0875], ["H", "1a", 0.9507, 0.2893, 0.6504], ["O", "1a", 0.4963, 0.6259, 0.2648], ["O", "1a", 1.0019, 0.4836, 0.8246], ["N", "1a", 0.5744, 0.4283, 0.9345], ["N", "1a", 0.581, 0.516, 0.7125], ["N", "1a", 0.9247, 0.6843, 0.1583], ["N", "1a", 0.9287, 0.5638, 0.3744]], "relaxed_in": "r²SCAN+rVV10", "starting_structure": "a measured one from the Crystallography Open Database"}, "values": {"r²SCAN_gap_without_the_coupling_eV": 3.97, "r²SCAN_gap_with_the_coupling_eV": 3.97, "valence_top_at": "near k = (0.48, 0.35, 0.06)", "conduction_bottom_at": "Γ", "valence_spin_splitting_meV": 0, "conduction_spin_splitting_meV": 0, "conduction_spin_splitting_coefficient_α_eV_Å": "under 0.05"}, "ground_state": {"method": "r²SCAN+rVV10", "program": "dft", "energy_above_hull_meV_per_atom": 125, "magnetic_order": "none"}, "notes_on_the_results": {"notes": ["Without the coupling, neither edge is a threefold level that lies clear of the other bands, so no split-off energy is given.", "Spins at the valence edge: the band's two branches lie within 1 meV of each other. The edge lies 0.118 Å⁻¹ from the zone-boundary point k = (0.5, 0.5, 0), where time reversal makes them meet, and 1.5 meV higher than the band there. That is more than the splitting, so the edge has been moved by something else, and no linear coefficient describes it.", "Spins at the conduction edge: the band's two branches lie within 1 meV of each other. Near Γ they have no splitting that is linear in k, or one with a coefficient under 0.05 eV Å.", "The remaining notes are on the crystal's structure and ground state.", "The crystal's relaxation moved far from the starting structure.", "Its volume ends 8% smaller than in the measured structure from which it began. The calculation leaves out thermal and zero-point expansion."]}, "run_times": {"this_property": ["r²SCAN single point, 2 runs (49 atoms): 9 s (24 k-points) and 19 s (96 k-points) on 16 vCPUs (AMD EPYC).", "r²SCAN single point with band energies, 3 runs (49 atoms, 24 k-points): from 10 s (bands at 15 k-points) to 26 s (bands at 121 k-points) on 16 vCPUs (AMD EPYC), summing to 53 s.", "r²SCAN+SOC single point with band energies (49 atoms, 24 k-points, with a search for the band edges over many further k-points): 2.4 min on 16 vCPUs (AMD EPYC).", "Together these used 61 vCPU-minutes."]}}